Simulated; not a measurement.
{"formula": "Ca3Ga3SbSi2O14", "space_group": "P321", "property": "phonon spectrum", "method": {"name": "harmonic phonons by finite displacements in r²SCAN", "program": "The DFT code for the forces and phonopy 4.13 for the interpolation, with our own scripts for the force constants and sums", "known_error": "In our tests of r²SCAN on insulators without moments, the highest optical frequency at Γ, without any longitudinal shift, was typically 1.3% from the measured one (91 crystals) and the entropy at 298 K 1.2% (62), with nine in ten within about 6 and 4%, but one soft polar mode was 30% too low."}, "notes": ["The force constants are from frozen waves at 6 distinct wavevectors, on a superlattice that is at least 16 Å across.", "The LO–TO splitting is from Born charges and ε∞ found by perturbation theory with r²SCAN.", "The optical frequencies at Γ are without the shift of the longitudinal modes.", "The sums over the modes are given whether or not the crystal survives to each temperature, and leave out anharmonicity and thermal expansion.", "An instability between the calculated wavevectors could be missed, as could a weak one to a uniform strain.", "The Debye temperature is that of a Debye spectrum with the same mean frequency, and can lie far from the usual one, which rests on the sound waves.", "The dispersion's lines are in the reciprocal axes of the conventional cell, and run from Γ up to the wave that doubles the primitive cell. A point with * is interpolated, which is least sure for the lowest branches, and can make a real mode imaginary. At ζ = 0 the longitudinal modes have their shift for that direction.", "The values leave out spin–orbit coupling.", "The remaining notes are on the crystal's structure and ground state.", "The gap in r²SCAN is typically 20 to 30% too narrow, by our tests."], "structure": {"cell": {"a": 8.099, "c": 4.994}, "sites": [["Ca", "3e", 0.4265, 0, 0], ["Ga", "3f", 0.7467, 0, 0.5], ["Sb", "1a", 0, 0, 0], ["Si", "2d", "1/3", "2/3", 0.4512], ["O", "2d", "1/3", "2/3", 0.7712], ["O", "6g", 0.0857, 0.2256, 0.7661], ["O", "6g", 0.156, 0.68, 0.3128]], "relaxed_in": "r²SCAN", "starting_structure": "a calculated one from the Materials Cloud three-dimensional crystals database, as copied in the data set Massive Atomic Diversity"}, "values": {"has_imaginary_modes": false, "highest_frequency_cm-1": 1039, "optical_frequencies_at_gamma_cm-1": [35, 73, 73, 109, 113, 113, 144, 147, 147, 160, 160, 162, 170, 170, 199, 200, 212, 212, 228, 228, 237, 237, 239, 248, 263, 273, 273, 305, 305, 311, 317, 317, 334, 334, 339, 357, 453, 453, 460, 460, 507, 507, 547, 547, 550, 567, 567, 580, 612, 612, 617, 620, 660, 660, 668, 736, 736, 756, 878, 878, 886, 889, 932, 932, 995, 997], "highest_longitudinal_frequency_at_gamma_cm-1": 1037, "frequencies_at_zone_boundary_cm-1": {"M": [38, 59, 68, 75, 77, 92, 99, 115, 122, 126, 140, 146, 154, 169, 170, 176, 189, 194, 200, 205, 215, 215, 224, 227, 239, 258, 265, 268, 275, 293, 296, 306, 315, 317, 322, 329, 335, 339, 359, 452, 463, 465, 480, 501, 506, 549, 558, 563, 567, 580, 595, 603, 606, 618, 619, 663, 667, 689, 736, 739, 755, 878, 888, 888, 910, 930, 968, 995, 996], "A": [41, 41, 94, 94, 103, 103, 116, 116, 116, 116, 149, 157, 157, 162, 162, 185, 188, 188, 200, 215, 215, 216, 218, 222, 222, 236, 251, 252, 252, 259, 290, 290, 292, 295, 332, 332, 365, 365, 388, 453, 453, 476, 476, 510, 510, 552, 558, 558, 560, 573, 573, 582, 582, 606, 638, 663, 663, 724, 730, 730, 784, 882, 882, 891, 896, 922, 922, 1012, 1039], "L": [50, 68, 83, 92, 92, 105, 115, 120, 137, 138, 144, 147, 152, 156, 168, 172, 184, 192, 192, 203, 204, 212, 217, 220, 239, 244, 250, 258, 258, 263, 279, 287, 309, 316, 317, 332, 358, 364, 382, 459, 467, 471, 476, 515, 522, 541, 550, 552, 563, 573, 576, 577, 584, 617, 632, 664, 670, 690, 733, 738, 782, 883, 891, 891, 902, 916, 930, 1017, 1024]}, "dispersion_cm-1": {"(ζ, 0, 0)": {"ζ = 0": [0, 0, 0, 35, 73, 108, 109, 113, 116, 144, 147, 153, 160, 162, 164, 170, 170, 199, 200, 212, 213, 228, 235, 237, 239, 248, 262, 263, 273, 286, 305, 311, 314, 317, 319, 334, 339, 344, 357, 453, 460, 460, 475, 507, 508, 547, 550, 564, 567, 580, 583, 612, 613, 617, 620, 660, 668, 697, 736, 736, 756, 879, 886, 889, 907, 932, 968, 995, 997], "ζ = 1/4*": [22, 34, 42, 70, 78, 95, 105, 109, 123, 134, 140, 149, 152, 160, 174, 182, 186, 193, 194, 212, 214, 219, 229, 234, 241, 249, 257, 269, 280, 285, 301, 306, 316, 319, 323, 332, 335, 341, 359, 452, 461, 463, 478, 505, 507, 549, 552, 564, 567, 580, 588, 609, 609, 618, 620, 661, 668, 693, 736, 738, 756, 878, 887, 889, 909, 931, 968, 995, 996], "ζ = 1/2": [38, 59, 68, 75, 77, 92, 99, 115, 122, 126, 140, 146, 154, 169, 170, 176, 189, 194, 200, 205, 215, 215, 224, 227, 239, 258, 265, 268, 275, 293, 296, 306, 315, 317, 322, 329, 335, 339, 359, 452, 463, 465, 480, 501, 506, 549, 558, 563, 567, 580, 595, 603, 606, 618, 619, 663, 667, 689, 736, 739, 755, 878, 888, 888, 910, 930, 968, 995, 996]}, "(ζ, ζ, 0)": {"ζ = 0": [0, 0, 0, 35, 73, 108, 109, 113, 116, 144, 147, 153, 160, 162, 164, 170, 170, 199, 200, 212, 213, 228, 235, 237, 239, 248, 262, 263, 273, 286, 305, 311, 314, 317, 319, 334, 339, 344, 357, 453, 460, 460, 475, 507, 508, 547, 550, 564, 567, 580, 583, 612, 613, 617, 620, 660, 668, 697, 736, 736, 756, 879, 886, 889, 907, 932, 968, 995, 997], "ζ = 1/3*": [36, 44, 44, 88, 95, 95, 101, 124, 124, 137, 137, 147, 155, 157, 157, 176, 192, 192, 195, 208, 208, 220, 221, 221, 257, 257, 264, 275, 275, 289, 296, 296, 313, 322, 322, 334, 334, 334, 360, 459, 461, 461, 480, 503, 503, 549, 561, 561, 568, 579, 599, 602, 602, 619, 619, 667, 674, 674, 739, 739, 755, 876, 888, 888, 922, 922, 967, 996, 996], "ζ = 1/2": [38, 59, 68, 75, 77, 92, 99, 115, 122, 126, 140, 146, 154, 169, 170, 176, 189, 194, 200, 205, 215, 215, 224, 227, 239, 258, 265, 268, 275, 293, 296, 306, 315, 317, 322, 329, 335, 339, 359, 452, 463, 465, 480, 501, 506, 549, 558, 563, 567, 580, 595, 603, 606, 618, 619, 663, 667, 689, 736, 739, 755, 878, 888, 888, 910, 930, 968, 995, 996]}, "(0, 0, ζ)": {"ζ = 0": [0, 0, 0, 66, 73, 73, 113, 113, 115, 147, 147, 160, 160, 162, 164, 170, 170, 199, 203, 212, 212, 228, 228, 237, 237, 239, 258, 263, 273, 273, 305, 305, 316, 317, 317, 334, 334, 357, 378, 453, 453, 460, 460, 507, 507, 547, 547, 552, 567, 567, 580, 612, 612, 620, 638, 660, 660, 736, 736, 739, 756, 879, 879, 889, 891, 932, 932, 997, 1037], "ζ = 1/4": [27, 48, 73, 77, 81, 110, 113, 115, 124, 131, 136, 150, 159, 167, 171, 175, 178, 184, 204, 206, 211, 214, 222, 230, 232, 242, 244, 263, 269, 273, 282, 293, 302, 326, 331, 334, 351, 355, 385, 449, 456, 467, 469, 501, 528, 530, 550, 559, 570, 571, 571, 593, 606, 612, 639, 659, 662, 727, 728, 739, 773, 880, 880, 890, 894, 927, 927, 1005, 1038], "ζ = 1/2": [41, 41, 94, 94, 103, 103, 116, 116, 116, 116, 149, 157, 157, 162, 162, 185, 188, 188, 200, 215, 215, 216, 218, 222, 222, 236, 251, 252, 252, 259, 290, 290, 292, 295, 332, 332, 365, 365, 388, 453, 453, 476, 476, 510, 510, 552, 558, 558, 560, 573, 573, 582, 582, 606, 638, 663, 663, 724, 730, 730, 784, 882, 882, 891, 896, 922, 922, 1012, 1039]}}, "density_of_states": {"bin_width_cm-1": 100, "percent_of_modes": [8, 20, 18, 11, 6, 13, 8, 5, 5, 5, 2]}, "mean_frequency_cm-1": 412, "mean_frequency_by_element_cm-1": {"Ca": 187, "Ga": 252, "Sb": 246, "Si": 588, "O": 481}, "debye_temperature_of_the_mean_frequency_K": 790, "widest_gap_cm-1": 93, "branch_groups": [{"branches": 39, "range_cm-1": [0, 388], "kinetic_energy_percent": {"O": 46, "Ca": 23, "Ga": 20}}, {"branches": 4, "range_cm-1": [449, 480], "kinetic_energy_percent": {"O": 80, "Si": 15}}, {"branches": 12, "range_cm-1": [497, 639], "kinetic_energy_percent": {"O": 82}}, {"branches": 5, "range_cm-1": [658, 743], "kinetic_energy_percent": {"O": 91}}, {"branches": 1, "range_cm-1": [755, 783], "kinetic_energy_percent": {"O": 93}}, {"branches": 6, "range_cm-1": [876, 968], "kinetic_energy_percent": {"O": 76, "Si": 23}}, {"branches": 2, "range_cm-1": [995, 1039], "kinetic_energy_percent": {"O": 55, "Si": 45}}], "zero_point_energy_meV_per_atom": 76.6, "vibrational_free_energy_meV_per_atom": {"50 K": 76, "100 K": 75, "200 K": 66, "298 K": 50, "600 K": -33, "1000 K": -196}, "vibrational_entropy_J_per_K_mol_atoms": {"50 K": 1.5, "100 K": 5.0, "200 K": 12.4, "298 K": 18.8, "600 K": 33.0, "1000 K": 44.9}, "isochoric_heat_capacity_J_per_K_mol_atoms": {"50 K": 3.0, "100 K": 7.6, "200 K": 14.0, "298 K": 17.8, "600 K": 22.4, "1000 K": 24.0}, "isochoric_specific_heat_at_298_K_J_per_g_K": 0.559, "mean_on_site_force_constant_N_per_m": {"Ca": 104, "Ga": 376, "Sb": 643, "Si": 745, "O": 282}, "rms_displacement_along_one_axis_at_298_K_Å": {"Ca": 0.125, "Ga": 0.08, "Sb": 0.069, "Si": 0.08, "O": 0.108}, "rms_displacement_along_one_axis_at_0_K_Å": {"Ca": 0.056, "Ga": 0.038, "Sb": 0.031, "Si": 0.043, "O": 0.06}, "rms_displacement_by_axis_at_298_K_Å": {"Ca": {"c": 0.097, "perpendicular to c": 0.136}, "Ga": {"c": 0.075, "perpendicular to c": 0.082}, "Sb": {"c": 0.062, "perpendicular to c": 0.072}, "Si": {"c": 0.078, "perpendicular to c": 0.082}, "O": {"c": 0.098, "perpendicular to c": 0.112}}}, "ground_state": {"method": "r²SCAN", "program": "dft", "energy_above_hull_meV_per_atom": 0, "magnetic_order": "none"}, "notes_on_the_results": {"notes": ["The zone's boundary is listed only where a wave doubles the cell. The softest mode there has 45% of its kinetic energy on Ca, 23% on O, 19% on Ga and 12% on Sb. Ca moves furthest."]}, "run_times": {"this_property": ["r²SCAN single point (23 atoms, 96 k-points): 32 s on 4 vCPUs (AMD EPYC).", "r²SCAN single point, 156 runs: from 11 s (23 atoms, 96 k-points) to 1.7 min (92 atoms, 24 k-points) on 16 vCPUs (AMD EPYC), summing to 99 min.", "r²SCAN DFPT permittivity and Born charges with their ground state (23 atoms, 36 k-points, further k-points of its own for the field's response): 16 s on 16 vCPUs (AMD EPYC).", "phonopy, phonon spectrum and thermal properties from given force constants (23 atoms): 17 s on 4 vCPUs (Intel Xeon).", "phonopy, phonon density of states from given force constants (23 atoms): 7 s on 4 vCPUs (Intel Xeon).", "phonopy, phonon dispersion from given force constants (23 atoms): 2 s on 4 vCPUs (Intel Xeon).", "Together these used 27 vCPU-hours."]}}